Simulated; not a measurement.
{"formula": "Cr4ZnGeC2", "space_group": "P-6m2", "property": "magnetic ordering temperature, exchange couplings and magnons", "method": {"name": "r²SCAN linear response, with a classical Monte Carlo", "program": "The DFT code and UppASD 6.0.2"}, "notes": ["The spins are turned slightly, with all the electrons free to relax, and the energy is mapped on E = −Σ J e·e over pairs of unit vectors, so a positive J favours parallel spins.", "The model leaves out anisotropy, which can hold a collinear order against a small gain.", "The Curie–Weiss temperature is much rougher than an ordering temperature, and can have the wrong sign where couplings compete.", "A coupling's neighbours are the number of such pairs that an atom of its first site has, on average.", "An element's sites are numbered as they come in the structure.", "The remaining notes are on the crystal's structure and ground state.", "r²SCAN puts the magnetic metals Cr, Fe and Co too low in energy beside many of their compounds, so one that has been made can seem unstable, most of all where that element is among its competing phases.", "r²SCAN can give a metal moments that are too large, or that the real one lacks, and can choose the wrong order."], "caution": "Some of these results are doubtful; see the notes after them.", "values": {"curie_temperature_K": null, "mean_field_temperature_K": null, "curie_weiss_temperature_K": -429, "model_keeps_the_order": false, "magnon_bandwidth_meV": null, "mean_spins_with_what_they_induce_μB": {"Cr1": 2.0, "Cr2": 2.29}, "chief_couplings": [{"pair": "Cr1–Cr2", "distance_Å": 2.69, "neighbours": 3, "spins": "opposed", "J_meV": -20.0}, {"pair": "Cr1–Cr2", "distance_Å": 4.02, "neighbours": 3, "spins": "opposed", "J_meV": -20.4}, {"pair": "Cr1–Cr1", "distance_Å": 2.99, "neighbours": 6, "spins": "parallel", "J_meV": 18.8}, {"pair": "Cr1–Cr1", "distance_Å": 4.02, "neighbours": 1, "spins": "parallel", "J_meV": 124.8}, {"pair": "Cr1–Cr1", "distance_Å": 5.01, "neighbours": 6, "spins": "parallel", "J_meV": -13.5}, {"pair": "Cr1–Cr1", "distance_Å": 5.98, "neighbours": 6, "spins": "parallel", "J_meV": -13.9}, {"pair": "Cr2–Cr2", "distance_Å": 2.99, "neighbours": 6, "spins": "parallel", "J_meV": 4.1}, {"pair": "Cr2–Cr2", "distance_Å": 4.28, "neighbours": 1, "spins": "parallel", "J_meV": -35.4}, {"pair": "Cr2–Cr2", "distance_Å": 5.98, "neighbours": 6, "spins": "parallel", "J_meV": -16.7}]}, "structure": {"cell": {"a": 2.988, "c": 12.426}, "sites": [["Cr", "2g", 0, 0, 0.3383], ["Cr", "2h", "1/3", "2/3", 0.1721], ["Zn", "1a", 0, 0, 0], ["Ge", "1d", "1/3", "2/3", 0.5], ["C", "2i", "2/3", "1/3", 0.2554]], "relaxed_in": "r²SCAN", "starting_structure": "a calculated one from the Open Quantum Materials Database"}, "ground_state": {"method": "r²SCAN", "program": "dft", "energy_above_hull_meV_per_atom": 47, "magnetic_order": "ferrimagnetic"}, "notes_on_the_results": {"notes": ["In this calculation it is a metal.", "All of one atom's couplings add up to: Cr1 +230, Cr2 +117 meV. In such a sum each counts as positive where it favours this order. The model fades them out between 12 and 24 Å, and each sum is of the faded ones, though the chief couplings are given whole. Couplings that aren't listed change these sums markedly. In the model, parallel spins lie 139 meV per spin above this order, with the structure held.", "Cooled in UppASD, the model ends in a spiral or canted state, 5.7 meV per spin below this order. That gain is 6.1% of the cooled state's energy. In that state the Cr1–Cr1 pairs at 2.99 Å that are parallel in this order have a mean cosine of −0.50, and the Cr2–Cr2 pairs at 5.98 Å that are parallel in this order have a mean cosine of −0.50.", "In a classical Monte Carlo (UppASD) the cooled state orders at 343 K, against 828 K in mean field. Since that state isn't the collinear order that was calculated, neither of its temperatures is given as a value. Couplings from small turns may not hold so far from the calculated order, so they suggest only that turning some spins would lower it. In one direction its order has next to no stiffness, since its layers or chains are hardly coupled or since couplings cancel, and a lone layer or chain of such spins never quite orders. So the Monte Carlo's figure is only an estimate: the temperature at which the order spreads across the finite sample that was simulated, or across one of its layers. Whether and where the real crystal orders would depend on its anisotropy and on quantum fluctuations, which are left out. In a ferrimagnet the Curie–Weiss temperature describes only the susceptibility far above the transition, and says little about the transition itself.", "The response is on a k-mesh of 1,156 points, with a smearing of 0.1 eV.", "A metal's distant couplings converge slowly. In our test on 142 metals of up to 16 atoms, by the force theorem, a k-mesh 1.5 times as fine, with the couplings faded out by 36 Å, changed the mean-field temperature by a median 1%. It changed those stiffnesses and magnon speeds that we would give as values by a median 3%, and one in ten by over 14%, and it reversed the order's stability against small turns in 9 of the metals."]}, "run_times": {"this_property": ["r²SCAN single point (8 atoms, 243 k-points, spin-polarised, light settings): 7 s on 4 vCPUs (AMD EPYC).", "r²SCAN single point with exchange couplings (8 atoms, 1,156 k-points, spin-polarised): 7.5 min on 16 vCPUs (Intel Xeon).", "UppASD, classical Heisenberg Monte Carlo temperature scan with the model's ground state (4 spins and 4,782 couplings per cell, supercells of some thousands of spins): 23 min on 4 vCPUs (AMD EPYC).", "Together these used 3.5 vCPU-hours."]}}